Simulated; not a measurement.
{"formula": "BaMg2V2O8", "space_group": "I4_1/acd", "property": "large polarons", "method": {"name": "r²SCAN, by Fröhlich's model and Feynman's solution of it, from the band masses, the Born charges and the vibrations at Γ", "program": "dft", "known_error": "In our tests on six simple semiconductors and halides, the electrons' coupling lay within 20% of the value that follows from measurements in five (listed by Devreese, arXiv:cond-mat/0004497) and was half of it in CuCl (whose measured phonon we took from memory), and holes, edges of d or f bands and compounds of Pb, Bi or Po weren't tested."}, "notes": ["Masses are in electron masses, at the polar phonons' energy from each band edge, and α is the Fröhlich coupling. The model leaves out short-range forces, which can trap a carrier whatever its α.", "Here k is in the reciprocal vectors of the cell that is given.", "The remaining notes are on the crystal's structure and ground state.", "In our tests on thirteen oxides of pentavalent V, the gap in r²SCAN was from 13% narrower than the measured one to 30% wider, and more often wider."], "caution": "Some of these results are doubtful; see the notes after them.", "structure": {"origin_choice": 2, "cell": {"a": 12.41, "c": 8.459}, "sites": [["Ba", "8a", 0, 0.25, 0.375], ["Mg", "16f", 0.168, 0.418, 0.125], ["V", "16e", 0.0809, 0, 0.25], ["O", "32g", 0.0017, 0.087, 0.654], ["O", "32g", 0.1588, 0.073, 0.3825]], "relaxed_in": "r²SCAN", "starting_structure": "a measured one from the Crystallography Open Database"}, "values": {"electron_frohlich_coupling": 7.37, "electron_polaron_binding_meV": null, "electron_polaron_mass_m_e": null, "hole_frohlich_coupling": null, "hole_polaron_binding_meV": null, "hole_polaron_mass_m_e": null, "mean_longitudinal_polar_phonon_meV": 47}, "ground_state": {"method": "r²SCAN", "program": "dft", "energy_above_hull_meV_per_atom": 0, "magnetic_order": "none"}, "notes_on_the_results": {"notes": ["ε∞ is 3.63 and ε₀ is 12.0, and 1/ε∞ − 1/ε₀, as a mean over directions, is 0.192. The longitudinal polar modes that screen most lie between 7 and 115 meV. One mean stands for them only roughly.", "Electrons, at Γ: the conductivity mass is 6.5, and α uses ⟨√m⟩² = 4.2. Summed over the polar modes, α is 7.37, and with a mean phonon of 48 meV the length √(ħ/2mω) is 4.3 Å. The polaron is bound by 414 meV, and its mass is 210. The polaron's binding and mass count as no value, since so strongly coupled a carrier may well trap itself and hop, which a large polaron's model doesn't describe.", "Holes, at the zone-boundary point k = (0.5, 0.5, 0): the conductivity mass is 4.9, and α uses ⟨√m⟩² = 6.2, over 2 bands. Summed over the polar modes, α is 8.76, and with a mean phonon of 48 meV the length √(ħ/2mω) is 3.6 Å. The polaron is bound by 534 meV, and its mass is 1200. With the band's anisotropy, the coupling is taken to add to the polaron's mass as α = 11.59 would in a round band. The bands' mixing, which is left out, would make the polaron heavier. By direction and band, the masses run from about 2.1 to 21 or more, so one mass stands for them only roughly. The polaron's binding and mass are unsure, since so strongly coupled a carrier may well trap itself and hop, which a large polaron's model doesn't describe. None of these numbers for the holes counts as a value, since in r²SCAN another valley at a point near k = (0, 0, 0.29), or a flat stretch of the band, lies within 0.05 eV of their edge, and the model leaves that out."]}, "run_times": {"this_property": ["r²SCAN DFPT Γ-point phonons, permittivity and Born charges with their ground state (52 atoms, 3×3×3 k-mesh, further k-points of its own for the field's response): 3.6 min on 16 vCPUs (AMD EPYC).", "r²SCAN single point with band energies, 5 runs (52 atoms, 3×3×3 k-mesh): from 14 s (bands at 6 k-points) to 37 s (bands at 42 k-points) on 16 vCPUs (AMD EPYC), summing to 2.0 min.", "Together these used 89 vCPU-minutes."]}}